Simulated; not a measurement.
{"formula": "C2H3Cl3GaN", "space_group": "Pnma", "property": "relaxed structure and formation energy", "method": {"name": "r²SCAN+rVV10", "program": "dft", "known_error": "On molecular and organic crystals with hydrogen in our tests, none with a Hubbard U, it put 14 formation energies 0.1 eV per atom below their measured enthalpies, and made volumes 5% too small, on average. Its competing phases and elements may have used any of our builds. Put on one zero, their energies agreed within 0.13 meV per atom in nine of ten, but about one magnetic run in fifty ended in another state."}, "notes": ["The hull is built from a list of measured and predicted phases of these elements, in the same method. Most of those were relaxed by a learned potential and then loosely by DFT, which in a few left the potential's cell as it was.", "The formation energy leaves out zero-point energy, which matters with so much hydrogen.", "The cohesive energy is relative to free atoms, and not to free molecules.", "An organic compound can lie far above the hull and still keep, since its bonds change only over high barriers.", "The groups are judged by their atoms' distances, and leave out bonds to metals.", "A label such as C1 counts that element's sites, in the structure's order.", "Our list of phases has no other structure of this formula, so none was compared.", "In a crystal of molecules, the gap in r²SCAN+rVV10 was typically 35 to 45% narrower than by G₀W₀ in our tests."], "values": {"formation_energy_eV_per_atom": -0.613, "energy_above_hull_meV_per_atom": 200, "cohesive_energy_eV_per_atom": 4.03, "band_gap_eV": 5.55, "gap_is_direct": true, "least_direct_gap_eV": 5.55, "density_g_per_cm3": 2.01, "volume_Å3_per_atom": 17.92, "magnetic_order": "none", "covalent_groups_of_non_metals_per_formula_unit": {"C2H3N": 1}, "dimensions_of_bonding": 0, "is_polar": false, "nearest_neighbours_Å": {"C–H": 1.09, "C–N": 1.15, "Ga–N": 1.95, "Ga–Cl": 2.15}, "neighbours": {"Ga": "1 N at 1.95 Å and 3 Cl at 2.15 Å [GaNCl₃ tetrahedron, angles 105 to 114°]", "C1": "3 H at 1.09 Å and 1 C at 1.43 Å", "C2": "1 N at 1.15 Å and 1 C at 1.43 Å (N–C–C 180°)", "N": "1 C at 1.15 Å and 1 Ga at 1.95 Å (C–N–Ga 179°)", "H1 and H2": "1 C at 1.09 Å", "Cl1 and Cl2": "1 Ga at 2.15 Å"}, "lowest_mixture_of_other_formulas": [{"formula": "Ga(NH3)Cl3", "space_group": "Pbca", "share_of_atoms": 0.8, "formation_energy_eV_per_atom": -1.016, "structure_is_by_analogy": true}, {"formula": "C", "share_of_atoms": 0.2}], "energy_above_that_mixture_meV_per_atom": 200}, "measured": ["Measured at 173 K: a = 9.176 Å, b = 7.510 Å and c = 10.857 Å (Schaffrath et al., Acta Crystallographica E, 2007; COD 2216152). The relaxed volume is 4.2% smaller. In the measured cell, the relaxed fractional coordinates put every atom but H within 0.09 Å of its measured place, and every H within 0.32 Å. A measured place of H is often rough, above all where it was found with X-rays, which hardly see H and put it too near the atom that it is bonded to.", "Measured: volume 18.70 Å³/atom (173 K, diffraction)."], "structure": {"cell": {"a": 9.061, "b": 7.246, "c": 10.917}, "sites": [["Ga", "4c", 0.0881, 0.25, 0.1454], ["C", "4c", 0.149, 0.25, 0.5512], ["C", "4c", 0.287, 0.25, 0.4884], ["N", "4c", 0.3983, 0.25, 0.4382], ["H", "4c", 0.0595, 0.25, 0.4842], ["H", "8d", 0.1419, 0.127, 0.6087], ["Cl", "4c", 0.2501, 0.25, 1.001], ["Cl", "8d", 0.0923, 0.0016, 0.2534]], "relaxed_in": "r²SCAN+rVV10", "before_relaxation": {"source": "a measured one from the Crystallography Open Database", "space_group": "Pnma", "cell": {"a": 9.176, "b": 7.51, "c": 10.857}, "sites": [["Ga", "4c", 0.0873, 0.25, 0.1438], ["C", "4c", 0.1531, 0.25, 0.5568], ["C", "4c", 0.2904, 0.25, 0.4926], ["N", "4c", 0.3984, 0.25, 0.442], ["H", "4c", 0.074, 0.25, 0.511], ["H", "8d", 0.139, 0.159, 0.605], ["Cl", "4c", 0.2459, 0.25, 0.9996], ["Cl", "8d", 0.0881, 0.0108, 0.2514]]}}, "notes_on_the_results": {"notes": ["DFT reaches this structure both by itself and after a learned potential has taken the relaxation's first steps. No distortion of lower symmetry was looked for, except any that an order of spins or orbitals brings, so the crystal may be unstable against one.", "The strongest bonds, judged by their lengths, form separate GaC₂NH₃Cl₃ groups, and the shortest contact between those is H–Cl at 2.76 Å. Between atoms other than H it is C–Cl at 3.56 Å.", "The formation energy is relative to α-Ga, graphite, N₂ molecules, H₂ molecules and Cl₂ molecules.", "The relaxed crystal is itself among the listed phases, and the Materials Project or the COD lists a sample in its space group.", "No moments survive from a start with parallel spins.", "The band gap is direct, at Γ."]}, "run_times": {"relaxation_and_ground_state": ["The learned potential PET-MAD, first guess at the structure, which DFT may not use (40 atoms): 11 s on 4 vCPUs (Intel Xeon).", "r²SCAN+rVV10 single point, 2 runs (40 atoms, spin-polarised): 17 s (18 k-points) and 22 s (3×3×3 k-mesh) on 16 vCPUs (Intel Xeon).", "r²SCAN+rVV10 relaxation, 4 runs (40 atoms): from 10 s (12 k-points, 5 steps) to 35 s (18 k-points, 8 steps) on 16 vCPUs, summing to 83 s.", "r²SCAN+rVV10 single point with band energies, 2 runs (40 atoms, 16 k-points): 13 s (bands at 4 k-points) and 23 s (bands at 40 k-points) on 16 vCPUs (Intel Xeon).", "Together these used 43 vCPU-minutes."]}}